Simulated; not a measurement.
{"formula": "HfSnO4", "space_group": "Cmmm", "property": "Seebeck coefficient against doping and temperature", "of": {"carriers": "electrons"}, "method": {"name": "Boltzmann equation at a constant relaxation time, on r²SCAN's bands with spin–orbit coupling", "program": "The DFT code and BoltzTraP2 26.3.1"}, "notes": ["BoltzTraP2 interpolated the bands from 155 k-points that symmetry leaves distinct, and misses further points near the edges by about 1 meV.", "Each mass is that of one parabolic band with as many electrons and the same conductivity or Seebeck coefficient.", "The values without an axis are for grains of all orientations side by side.", "While one sign of carrier conducts, the coefficient depends on how the relaxation time changes with energy, and not on its length. The second set of values has scattering in proportion to the density of states, which in doped crystals missed measurements by more, nearly always falling short, and sometimes had the wrong sign.", "The highest power factor is sought among the dopings of 10¹⁷ to 10²¹ per cm³ that give the coefficient the carriers' own sign, and leave the Fermi level within 0.5 eV of the gap.", "Doping only moves the Fermi level in the static crystal's bands, which is crude at 10²¹ per cm³. Phonon drag and polarons are left out, and whether the crystal can be so doped or so heated isn't calculated.", "The remaining notes are on the crystal's structure and ground state.", "The gap in r²SCAN is typically 20 to 30% too narrow, by our tests."], "caution": "Some of these results are doubtful; see the notes after them.", "structure": {"cell": {"a": 6.779, "b": 6.831, "c": 3.201}, "sites": [["Hf", "2a", 0, 0, 0], ["Sn", "2c", 0.5, 0, 0.5], ["O", "4h", 0.1957, 0, 0.5], ["O", "4i", 0, 0.3062, 0]], "relaxed_in": "r²SCAN", "starting_structure": "a calculated one, made by putting other elements into a structure from the Materials Project or the Crystallography Open Database and relaxing it with the learned potential PET-OMat"}, "values": {"net_doping_per_cm3": [1e+18, 1e+19, 1e+20, 1e+21], "seebeck_coefficient_microvolt_per_K": {"300 K": [-364, -178, -52, null], "600 K": [-455, -261, -99, null], "900 K": [-510, -314, -138, null]}, "seebeck_coefficient_with_scattering_by_density_of_states_microvolt_per_K": {"300 K": [-314, -136, -30, null], "600 K": [-404, -212, -62, null], "900 K": [-456, -261, -91, null]}, "seebeck_coefficient_by_axis_microvolt_per_K": {"a": {"300 K": [-365, -179, -54, null], "600 K": [-457, -263, -102, null], "900 K": [-513, -318, -142, null]}, "b": {"300 K": [-362, -175, -49, null], "600 K": [-450, -256, -93, null], "900 K": [-502, -306, -128, null]}, "c": {"300 K": [-365, -179, -53, null], "600 K": [-457, -263, -101, null], "900 K": [-513, -317, -141, null]}}, "conductivity_over_relaxation_time_1e18_per_ohm_m_s": {"300 K": [0.075, 0.75, 6.9, null], "600 K": [0.072, 0.72, 6.7, null], "900 K": [0.069, 0.69, 6.5, null]}, "conductivity_over_relaxation_time_by_axis_1e18_per_ohm_m_s": {"a": {"300 K": [0.079, 0.79, 7.4, null], "600 K": [0.077, 0.77, 7.3, null], "900 K": [0.075, 0.75, 7.2, null]}, "b": {"300 K": [0.066, 0.65, 5.6, null], "600 K": [0.062, 0.61, 5.4, null], "900 K": [0.057, 0.57, 5.1, null]}, "c": {"300 K": [0.081, 0.8, 7.6, null], "600 K": [0.079, 0.78, 7.4, null], "900 K": [0.076, 0.76, 7.3, null]}}, "fermi_level_above_the_conduction_band_bottom_eV": {"300 K": [-0.04, 0.03, 0.2, null], "600 K": [-0.14, -0.02, 0.19, null], "900 K": [-0.27, -0.08, 0.17, null]}, "conductivity_mass_in_electron_masses": {"300 K": [0.37, 0.38, 0.41, null], "600 K": [0.39, 0.39, 0.42, null], "900 K": [0.41, 0.41, 0.43, null]}, "seebeck_mass_in_electron_masses": {"300 K": [0.36, 0.37, 0.38, null], "600 K": [0.37, 0.37, 0.38, null], "900 K": [0.38, 0.38, 0.39, null]}, "highest_power_factor_over_relaxation_time_1e10_W_per_m_K2_s": {"300 K": 2.5, "600 K": 6.9, "900 K": 12}, "doping_at_that_power_factor_per_cm3": {"300 K": 2e+19, "600 K": 5e+19, "900 K": 1e+20}, "seebeck_coefficient_at_that_power_factor_microvolt_per_K": {"300 K": -130, "600 K": -136, "900 K": -133}, "gap_of_these_bands_eV": 3.06}, "ground_state": {"method": "r²SCAN", "program": "dft", "energy_above_hull_meV_per_atom": 26, "magnetic_order": "none"}, "notes_on_the_results": {"notes": ["The bands have a gap of 3.06 eV, against a gap of 3.05 eV without spin–orbit coupling.", "Within 0.3 eV of their bottom, the conduction bands have minima at Γ (one valley).", "A null Seebeck coefficient at one doping is where the Fermi level would lie over 0.5 eV beyond the gap, which wasn't calculated."], "on_the_method": {"known_error": "In our only tests with gaps over 1 eV in r²SCAN, on three oxides and TiCoSb, whose gaps reach 2.2 eV, it fell short of all 14 measured coefficients, typically by a third."}}, "run_times": {"this_property": ["r²SCAN+SOC single point with band energies (6 atoms, 128 k-points, bands at 97 k-points): 9 s on 16 vCPUs (AMD EPYC).", "r²SCAN+SOC single point with band energies, 2 runs (6 atoms, 128 k-points): 12 s (bands at 29 k-points) and 17 s (bands at 49 k-points) on 4 vCPUs (AMD EPYC).", "BoltzTraP2, band interpolation and Boltzmann transport (6 atoms, 5 bands, 155 irreducible k-points): 5 s on 4 vCPUs (AMD EPYC).", "BoltzTraP2, band interpolation and search for valleys (6 atoms, 5 bands, 155 irreducible k-points): 3 s on 4 vCPUs (AMD EPYC).", "Together these used 4.9 vCPU-minutes."]}}